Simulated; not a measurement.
{"formula": "LiIrTl2H6", "space_group": "P-3m1", "property": "effective masses", "method": {"name": "r²SCAN without spin–orbit coupling or phonons, as the bare bands' conductivity masses, averaged over each edge's carriers at 300 K", "program": "The DFT code and BoltzTraP2 26.3.1", "known_error": "In our tests against HSE06 with spin–orbit coupling, r²SCAN's mean masses were 8% off for the electrons of 12 semiconductors and 13% off for the holes of nine, which were mostly too light."}, "notes": ["A carrier's mass is the harmonic mean over directions.", "The distance to the next band is the least at one k-point, among the states within 0.1 eV of the edge.", "The remaining notes are on the crystal's structure and ground state.", "The gap in r²SCAN is typically 20 to 30% too narrow, by our tests."], "values": {"electron_mass_mₑ": 0.66, "electron_masses_by_direction_mₑ": {"in the ab plane": 0.5, "along c": 1.9}, "electron_density_of_states_mass_mₑ": 1.7, "effective_density_of_conduction_states_at_300_K_per_cm3": 5.6e+19, "conduction_bottom_at": "L", "distance_to_the_next_conduction_band_eV": 0.96, "hole_mass_mₑ": 0.94, "hole_masses_by_direction_mₑ": {"in the ab plane": 1.1, "along c": 0.74}, "hole_density_of_states_mass_mₑ": 2.2, "effective_density_of_valence_states_at_300_K_per_cm3": 8.4e+19, "valence_top_at": "M", "distance_to_the_next_valence_band_eV": 0.12}, "structure": {"cell": {"a": 5.557, "c": 5.008}, "sites": [["Li", "1a", 0, 0, 0], ["Ir", "1b", 0, 0, 0.5], ["Tl", "2d", "1/3", "2/3", 0.2466], ["H", "6i", 0.1421, 0.8579, 0.693]], "relaxed_in": "r²SCAN", "starting_structure": "a calculated one, made by putting other elements into a structure from the Materials Project or the Crystallography Open Database and relaxing it with the learned potential PET-OMat"}, "ground_state": {"method": "r²SCAN", "program": "dft", "energy_above_hull_meV_per_atom": 8, "magnetic_order": "none"}, "run_times": {"this_property": ["r²SCAN single point with band energies (10 atoms, 80 k-points, bands at 62 k-points): 5 s on 4 vCPUs (AMD EPYC).", "r²SCAN single point with band energies, 4 runs (10 atoms, 80 k-points): from 3 s (bands at 254 k-points) to 6 s (bands at 320 k-points) on 16 vCPUs, summing to 16 s.", "BoltzTraP2, band interpolation and Boltzmann transport (10 atoms, 3 bands, 556 irreducible k-points): 6 s on 4 vCPUs (Intel Xeon).", "Together these used 5.0 vCPU-minutes."]}}